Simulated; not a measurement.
{"formula": "NaZnP", "space_group": "P4/nmm", "property": "point defect", "of": {"defect": "interstitial Zn"}, "method": {"name": "HSE06 supercell at one k-point, with the atoms held where r²SCAN left them after a search in PBEsol, and corrected for its size", "program": "VASP 6.6.1, with our DFT code for the band gap and the permittivities, and pydefect 0.10.1 for the correction"}, "notes": ["Charges from +2 to −2 were calculated, in a supercell of 48 atoms whose images lie 10.6 Å apart. There, at one mean-value k-point, away from Γ, VASP relaxed eleven defect structures with PBEsol, and then, with r²SCAN, the best at each charge that the defect held. A relaxation stops, often at its first step in the second functional, once it is predicted to gain under 4 meV more in the first or 8 meV in the second, and that gain is counted. One that runs out of steps may have up to 50 meV left. The size correction (after Kumagai and Oba) uses a static permittivity of 10.8 to 18.2 by axis.", "Each charge's spin was chosen at a k-point that splits degenerate levels, and in PBEsol unless another came close there, so a higher one may be the true one. Only its likeliest places were calculated, so a lower one may have been missed. Only the nearest neighbours are listed, so longer bonds may be left out.", "The remaining notes are on the crystal's structure and ground state.", "A real form can lie above another if it is made at high pressure or temperature. DFT can also misrank two forms, as r²SCAN puts rutile above anatase, and hcp Co above bcc.", "The gap in r²SCAN is typically 20 to 30% too narrow, by our tests."], "caution": "The crystal's structure or ground state is in some doubt; see the notes after the results.", "structure": {"origin_choice": 2, "cell": {"a": 4.03, "c": 6.864}, "sites": [["Na", "2c", 0.25, 0.25, 0.3552], ["Zn", "2a", 0.75, 0.25, 0], ["P", "2c", 0.25, 0.25, 0.7886]], "relaxed_in": "r²SCAN", "starting_structure": "a calculated one from the Materials Project"}, "values": {"host_band_gap_eV": 1.77, "stable_charges": [2, 1, 0], "transition_levels": [{"charges": "+2/+1", "above_valence_band_eV": 0.57, "below_conduction_band_eV": 1.2}, {"charges": "+1/0", "above_valence_band_eV": 0.95, "below_conduction_band_eV": 0.82}]}, "ground_state": {"method": "r²SCAN", "program": "our DFT code", "energy_above_hull_meV_per_atom": 21, "magnetic_order": "none"}, "notes_on_the_results": {"notes": ["VASP then ran HSE06 on five of the defect's structures and on the perfect cell, with the atoms held. Those are the states that were stable in r²SCAN or might become so, and the hybrid hasn't tested any other charge. The valence-band top is the perfect cell's highest level, moved by r²SCAN's step from its k-point to the true top, and the gap of 1.8 eV is HSE06's by our DFT code.", "As the Fermi level rises through the gap, the defect's charge goes from +2 to +1, then 0. (+2/+1) lies 0.57 eV above the valence-band top and 1.20 eV below the conduction-band bottom. (+1/0) lies 0.95 eV above the valence-band top and 0.82 eV below the conduction-band bottom. No negative state was found to be stable in the gap (though the crossing (0/−2) lies only 0.08 eV inside the conduction band).", "Counting from the valence-band top, the study from r²SCAN's energies, in the same gap, has (+2/+1) at 0.62 eV; (+1/0) at 0.92 eV; (0/−2) at 1.71 eV.", "At a charge of +2, it has 2 P at 2.21 Å, 1 Zn at 2.64 Å and 2 Na at 2.70 Å, and 2 Na atoms have moved 0.7 Å away from it. At a charge of +1, with one unpaired electron and 37% of the atoms' spin on one Zn, it has 4 Na at 2.65 Å and 4 P at 2.67 to 2.74 Å. At a charge of 0, it has 4 Na at 2.60 Å and 4 P at 2.82 Å.", "The remaining notes are on the crystal's structure and ground state.", "The crystal lies 21 meV per atom above another structure of this formula, one built by analogy with a form of KZnP, in space group P6_3/mmc."], "on_the_method": {"known_error": "This sort of defect wasn't checked systematically, but donors' levels deeper than 0.1 eV were 0.3 eV from measured ones on average, and anion vacancies' 0.5 eV."}}, "run_times": {"this_property": ["Our DFT code, r²SCAN single point (6 atoms, 96 k-points): 4 s on 4 vCPUs (AMD EPYC).", "Our DFT code, HSE06 single point with band energies (6 atoms, 128 k-points, bands at 3 k-points): 28 s on 16 vCPUs (AMD EPYC).", "Our DFT code, r²SCAN single point with band energies (6 atoms, 245 k-points, bands at 4 k-points): 4 s on 4 vCPUs (AMD EPYC).", "Our DFT code, r²SCAN DFPT Γ-point phonons, permittivity and Born charges with their ground state (6 atoms, 192 k-points, 1,352-point k-mesh for the density and further k-points of its own for the field's response): 36 s on 16 vCPUs (Intel Xeon).", "pydefect, finite-size charge corrections, 17 runs: 2 to 3 s each on 4 vCPUs, summing to 45 s.", "Its runs, timed or not, include those on the perfect crystal, and the semilocal search for the defect's structures."]}}